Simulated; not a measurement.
{"formula": "BaAuIn2Al", "space_group": "I4mm", "property": "orbital make-up of the electronic states", "method": {"name": "r²SCAN, with Löwdin's projections of the states", "program": "our DFT code", "known_error": "In our tests on 61 crystals, our DFT code and VASP agreed within 0.05 eV on a centre and 1 point on a share nine times in ten, but another choice of orbitals often changes a share by 10 to 60% of itself, and typically moves a centre by 0.1 eV, or by 0.3 for an early metal's d and 0.7 for a metal's p."}, "notes": ["Our DFT code projects the states on free atoms' orbitals, made orthogonal by Löwdin's method, and our own script averages over energy, so counts and shares are approximate.", "A shell's centre is the mean energy of the middle 80% of its filled states, over all its element's atoms, and its marks are the means around their 10% and 90% points. Its count includes its share of the bonds, so a formally empty shell has one too.", "Energies are from the Fermi level, and states are counted down to −12 eV, or −17 for Ba 5p, In 5s, In 5p and Al 3p. A shell may have gaps between its marks, so its centre is a mean and needn't be a level. Weight in a distant band can pull a mark far out, and the centre too.", "Densities of states are of both spins, and are converged to about 5%, except beside narrow peaks and in dips. Those at the Fermi level are averaged over about 0.1 eV, so beside a steep edge they take in its tail.", "The rest of the states lies in shells that aren't named, such as most elements' outer s, or in no orbital, as between the atoms. Most metals' empty p shells aren't projected on, so their neighbours' counts and shares take in part of that weight.", "The empty d shell of Ba is projected on for the shares, and not for the counts.", "The d shell of Ba is wide enough to take in part of the neighbours' states, so its weight at the Fermi level can be too high.", "These states are calculated without spin–orbit coupling, which would split Au 5d, Ba 5p and In 5p."], "values": {"filled_shells": {"Ba 5p": {"electrons_per_atom": 6.0, "centre_eV": -13.59, "lower_mark_eV": -13.7, "upper_mark_eV": -12.9}, "Au 5d": {"electrons_per_atom": 9.6, "centre_eV": -4.8, "lower_mark_eV": -5.6, "upper_mark_eV": -3.9}, "In 5s": {"electrons_per_atom": 1.2, "centre_eV": -5.38, "lower_mark_eV": -8.2, "upper_mark_eV": -1.6}, "In 5p": {"electrons_per_atom": 2.3, "centre_eV": -2.8, "lower_mark_eV": -7.3, "upper_mark_eV": -0.4}, "Al 3p": {"electrons_per_atom": 2.4, "centre_eV": -2.7, "lower_mark_eV": -7.5, "upper_mark_eV": -0.5}}, "states_at_the_fermi_level_per_eV_per_atom": 0.42, "mean_states_per_eV_per_atom_in_ranges_from_the_fermi_level": {"−1.5 to 0 eV": 0.49, "−0.3 to 0 eV": 0.43, "0 to 0.3 eV": 0.39, "0 to 1.5 eV": 0.31}, "shares_at_the_fermi_level_percent": {"In 5p": 40, "Ba 5d": 24, "Al 3p": 16, "In 5s": 7, "Au 5d": 4, "the rest": 9}, "states_at_the_fermi_level_per_eV_per_atom_of_its_element": {"Ba 5d": 0.52, "Au 5d": 0.083, "In 5s": 0.076, "In 5p": 0.42, "Al 3p": 0.34}}, "structure": {"cell": {"a": 4.713, "c": 11.73}, "sites": [["Ba", "2a", 0, 0, 0], ["Au", "2a", 0, 0, 0.392], ["In", "4b", 0, 0.5, 0.2512], ["Al", "2a", 0, 0, 0.6078]], "relaxed_in": "r²SCAN", "starting_structure": "a calculated one from the Open Quantum Materials Database"}, "ground_state": {"method": "r²SCAN", "program": "our DFT code", "energy_above_hull_meV_per_atom": 45, "magnetic_order": "none"}, "notes_on_the_results": {"notes": ["Within 1.5 eV of the Fermi level the density of states, per eV and atom and averaged over about 0.1 eV, is highest (0.69) at −1.00 eV. It stays above half of that from −1.98 to +0.68 eV, which reaches beyond those 1.5 eV. Within 1.5 eV of the Fermi level it is lowest (0.20) at +1.30 eV."]}, "run_times": {"this_property": ["Our DFT code, r²SCAN single point with density of states, 2 runs (5 atoms, 8×8×8 k-mesh, 15×15×15 k-mesh for the density of states): 73 to 75 s each on 4 vCPUs (Intel Xeon).", "Of these, the runs added for the analysis of the shells (methods run: r²SCAN) used 5.0 vCPU-minutes.", "Of these, the runs added for the analysis of the Fermi level (methods run: r²SCAN) used 4.9 vCPU-minutes.", "A calculation may also rest on runs that weren't added for it."]}}